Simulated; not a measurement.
{"material": "amorphous SiO₂/largely crystalline HfO₂ with an oxide layer of Sc, at 10.9×10¹⁴ cations/cm²", "family": "thinner and thicker dipole layers between amorphous silica and largely crystalline hafnia", "design": {"dopant": "Sc", "codopant": null, "share": 50, "cations": 12}, "added_cations_1e14_per_cm2": {"Sc": 10.88}, "method": "Learned potentials made this structure. NEP89 quenched the two films, and PET-MAD relaxed them, and then, with every mass set to 25 u, melted the middle of the stack at 5000 K, held it at 3200 K for 4.5 ps, cooled it to 1400 K in 9 ps and then to 100 K, and relaxed it. r²SCAN at 500 eV (PAW, Γ point, dipole correction) then relaxed it for up to 12 steps, towards 0.12 eV/Å. Atoms tagged 0 stayed where the potentials put them, and those tagged 2 moved as one body. The undoped stacks' and crystalline oxides' values were calculated beforehand in the DFT code, with the same PAW files. A threshold shift is the vacuum step of a blank, which is the same stack with a layer of HfO₂, less this stack's. The blank's layer has as many cations as this one. What HSE06 adds to the blank is taken from a blank with eight. No cell was tested for whether bonds still join the silica to the hafnia.", "check_against_measurements": "At this dose the method failed its check. With La, Al and Y, mean shifts from the blank were 0.37 V off, where predicting no shift gives 0.29, though the three came out in the measured order. From the stack with no layer, which wasn't the check's zero, they were 0.20 V off. The measured values were interpolated or scaled from other doses, and the other elements and quantities are unchecked at this one. Measured with Sc alone, in other stacks: −0.05 V for a whole film of its oxide, with fixed charge taken out (Adachi et al., ECS Transactions 11(4), 157, 2007).", "limits": "There is no silicon channel, gate metal or fixed charge, and the layer was put at the interface by hand. The potentials have no explicit long-range electrostatics. PET-MAD's energies favour large dipoles more than r²SCAN's do, so it probably exaggerates differences between layers. The slab's free faces can set its gap. The melt's height is fixed by an assumed volume for each oxide, which the added thickness mostly repeats.", "note": "This is one small glass. Its step scatters from glass to glass by 0.6 to 1.2 V, depending on the layer, so only the mean of many is a prediction. A state's shares are as the DFT code divides it among the atoms, and another division would give other shares.", "zero_of_the_shifts": "The blank only adds HfO₂ to HfO₂, which should shift nothing, yet its vacuum step lies 0.41 ± 0.05 V from that of the stack with no layer, for an unknown cause. So the zero of these shifts is unsure by about that much, and those from the blank were mostly more negative than the measured ones. This layer's mean shift is negative from the blank and positive from the stack with no layer, so the calculation doesn't show which way it moves a threshold.", "threshold_shift_of_all_cells_V": {"mean": -0.152, "standard_error": 0.078, "cells": 127, "mean_from_the_stack_with_no_layer": 0.263}, "r2SCAN": {"vacuum_step_hafnia_less_silica_eV": -1.532, "slab_gap_eV": 4.0, "highest_filled_state_shares": {"Si": 0.03, "O": 0.93, "Hf": 0.0, "Sc": 0.04}, "lowest_empty_state_shares": {"Si": 0.0, "O": 0.37, "Hf": 0.56, "Sc": 0.07}, "threshold_shift_V": -1.03, "largest_force_left_eV_per_angstrom": 0.074, "dopants": {"Sc": {"effective_coordination_number": 4.79, "oxygen_bond_angstrom": 2.074, "share_of_its_oxygens_on_Si": 0.39, "share_of_its_oxygens_on_Hf": 0.5}}, "Si_O_Si_bridges": 41, "oxygens_on_one_Si": 14, "O_O_bonds": 0}, "structure_from_the_learned_potentials": {"cell_angstrom": [10.5, 10.5, 30.0], "elements": "Si O O O O O Si Si Si O O Si O O O O Si O Si O O Si Si O O O Si O O Si O O Si Si O Si O Si O O Si Si Si O O O O O Si O O O O O O O O O Si O O O Si O Si O Si O O O Si O Hf Hf Hf O O O O O O O O O O O O Hf Hf Hf O O Hf Hf Hf O Hf Hf O Hf Hf O O O O O Hf O O O Hf Hf O Hf O O O Hf O Hf O O O O O O O O Hf O O O O O O Hf Hf Hf O Hf O O O O O Sc O O O Sc O O Sc O O O O O O Sc O O Sc O Sc Sc Sc Sc Sc O O O Sc Sc", "tags": "111000101110100101011000000101000111100011001001010100101011011010010101222211222112211111121122212121211122111121112212211112222212212122211122111111111111111111111111111111", "positions_angstrom": [[9.082, 4.401, 11.432], [8.999, 5.089, 9.988], [3.838, 2.05, 11.193], [1.648, 9.165, 5.796], [3.771, 7.743, 5.418], [7.476, 1.032, 6.059], [2.67, 6.03, 13.622], [8.667, 5.42, 8.472], [8.243, 0.596, 13.737], [8.117, 9.985, 9.701], [6.178, 3.505, 10.918], [5.131, 8.196, 6.205], [9.508, 8.792, 11.794], [7.151, 5.95, 8.352], [3.136, 3.356, 7.362], [5.695, 6.162, 11.35], [9.757, 3.975, 6.45], [9.16, 2.842, 11.744], [4.71, 3.02, 7.334], [4.12, 0.964, 13.614], [1.758, 4.367, 9.631], [0.182, 9.459, 6.412], [2.316, 7.725, 6.115], [6.136, 0.165, 8.082], [9.752, 8.157, 6.075], [8.655, 4.036, 7.639], [6.038, 0.501, 6.522], [1.757, 2.058, 12.839], [9.465, 2.635, 5.645], [1.452, 5.306, 11.005], [4.958, 1.707, 6.396], [1.26, 6.576, 5.695], [10.224, 6.617, 6.26], [3.04, 1.217, 12.377], [2.288, 7.293, 17.157], [5.249, 2.283, 10.4], [9.73, 1.115, 14.174], [5.891, 5.716, 7.364], [1.317, 1.88, 8.663], [0.708, 3.971, 7.167], [6.497, 10.126, 9.569], [6.245, 4.743, 11.975], [0.189, 0.71, 8.822], [9.818, 6.382, 7.831], [8.23, 9.474, 14.214], [0.458, 9.828, 7.988], [9.933, 0.17, 5.696], [5.96, 0.827, 10.512], [9.016, 1.282, 6.413], [2.573, 5.173, 12.213], [6.062, 6.858, 6.19], [10.437, 0.289, 10.384], [9.345, 1.273, 8.033], [4.539, 5.926, 8.255], [3.778, 7.583, 10.14], [2.402, 7.455, 7.725], [9.128, 6.974, 13.804], [9.585, 5.311, 5.522], [9.034, 10.173, 10.992], [1.183, 6.878, 10.769], [4.741, 8.423, 7.776], [2.596, 10.144, 12.085], [9.336, 8.487, 13.452], [5.104, 2.772, 8.878], [5.164, 7.696, 11.08], [5.697, 9.625, 5.699], [1.774, 3.389, 8.232], [0.14, 4.756, 11.889], [5.662, 4.224, 6.764], [7.848, 5.031, 12.313], [3.788, 7.325, 8.532], [6.065, 8.659, 10.106], [4.414, 4.535, 24.142], [7.914, 9.788, 24.16], [6.163, 1.871, 23.045], [7.914, 0.756, 22.768], [2.757, 7.158, 20.922], [4.574, 2.612, 18.703], [6.165, 8.493, 24.529], [4.415, 3.282, 22.557], [7.917, 8.537, 22.575], [6.767, 10.178, 17.181], [2.241, 9.499, 15.532], [6.161, 5.682, 24.574], [6.16, 0.436, 24.581], [4.838, 5.199, 19.828], [6.094, 2.405, 20.917], [2.872, 5.892, 18.603], [4.159, 8.705, 20.516], [6.086, 6.593, 19.045], [6.176, 7.624, 20.806], [4.414, 0.755, 22.76], [8.062, 8.803, 16.727], [0.598, 3.491, 19.86], [4.413, 9.789, 24.157], [0.913, 0.756, 22.76], [0.913, 4.536, 24.147], [6.068, 3.942, 17.317], [4.416, 8.535, 22.573], [5.868, 0.8, 18.561], [7.912, 4.535, 24.145], [0.865, 6.297, 19.15], [2.664, 0.439, 24.578], [7.393, 5.246, 18.41], [1.368, 1.785, 18.805], [10.444, 3.978, 18.023], [2.665, 7.125, 23.054], [9.66, 3.243, 24.52], [9.212, 4.201, 20.159], [2.669, 1.881, 20.996], [4.181, 3.388, 20.502], [1.155, 0.557, 20.353], [9.667, 8.495, 24.53], [8.268, 8.969, 20.435], [4.987, 5.73, 17.346], [7.172, 2.52, 18.376], [7.914, 6.01, 22.762], [9.663, 1.874, 23.049], [5.143, 10.294, 20.046], [9.665, 7.126, 23.055], [2.665, 5.684, 24.575], [7.887, 7.992, 18.65], [9.969, 1.862, 20.818], [9.476, 7.302, 20.917], [2.414, 4.364, 20.052], [2.665, 3.244, 24.513], [0.909, 3.283, 22.563], [9.665, 0.438, 24.582], [2.664, 1.872, 23.043], [7.913, 3.283, 22.56], [7.048, 1.419, 14.335], [9.663, 5.684, 24.575], [0.915, 6.008, 22.761], [2.527, 7.634, 13.225], [0.914, 8.534, 22.573], [7.986, 2.493, 20.249], [0.914, 9.79, 24.156], [6.164, 7.126, 23.053], [6.162, 3.241, 24.514], [3.007, 2.19, 17.245], [4.378, 7.778, 18.709], [5.556, 4.105, 13.258], [4.415, 6.008, 22.756], [2.664, 8.496, 24.527], [7.719, 0.394, 19.872], [5.432, 6.494, 15.496], [8.224, 0.461, 12.119], [4.713, 8.407, 15.474], [4.051, 5.826, 14.365], [0.879, 7.58, 15.74], [10.167, 9.636, 20.139], [9.955, 6.144, 16.553], [1.362, 8.512, 11.869], [3.963, 0.38, 17.535], [9.878, 3.982, 14.764], [5.02, 8.452, 12.476], [7.33, 7.209, 15.889], [1.481, 5.807, 14.743], [10.027, 9.24, 16.444], [5.409, 2.47, 14.292], [6.86, 4.566, 15.661], [2.329, 9.511, 20.007], [0.002, 2.828, 13.222], [2.557, 4.287, 17.371], [0.752, 4.313, 16.187], [0.639, 0.169, 15.377], [3.833, 9.242, 13.794], [8.593, 5.541, 15.074], [0.875, 7.871, 20.433], [4.732, 2.777, 16.168], [0.342, 8.936, 13.88], [1.48, 2.016, 15.967], [9.449, 5.663, 18.602], [3.561, 8.939, 16.961]]}, "structure_after_r2SCAN": {"cell_angstrom": [10.5, 10.5, 30.0], "elements": "Si O O O O O Si Si Si O O Si O O O O Si O Si O O Si Si O O O Si O O Si O O Si Si O Si O Si O O Si Si Si O O O O O Si O O O O O O O O O Si O O O Si O Si O Si O O O Si O Hf Hf Hf O O O O O O O O O O O O Hf Hf Hf O O Hf Hf Hf O Hf Hf O Hf Hf O O O O O Hf O O O Hf Hf O Hf O O O Hf O Hf O O O O O O O O Hf O O O O O O Hf Hf Hf O Hf O O O O O Sc O O O Sc O O Sc O O O O O O Sc O O Sc O Sc Sc Sc Sc Sc O O O Sc Sc", "tags": "111000101110100101011000000101000111100011001001010100101011011010010101222211222112211111121122212121211122111121112212211112222212212122211122111111111111111111111111111111", "positions_angstrom": [[9.202, 4.471, 11.42], [9.048, 5.11, 9.971], [4.08, 2.203, 11.283], [1.648, 9.165, 5.796], [3.771, 7.743, 5.418], [7.476, 1.032, 6.059], [2.95, 6.128, 13.424], [8.667, 5.42, 8.472], [8.486, 0.658, 13.658], [8.194, 9.992, 9.627], [6.467, 3.536, 10.779], [5.131, 8.196, 6.205], [9.424, 8.629, 11.634], [7.151, 5.95, 8.352], [3.136, 3.356, 7.362], [5.848, 6.139, 11.15], [9.757, 3.975, 6.45], [9.277, 2.914, 11.732], [4.71, 3.02, 7.334], [4.261, 0.844, 13.529], [1.81, 4.355, 9.596], [0.182, 9.459, 6.412], [2.316, 7.725, 6.115], [6.136, 0.165, 8.082], [9.752, 8.157, 6.075], [8.655, 4.036, 7.639], [6.038, 0.501, 6.522], [1.884, 1.786, 12.796], [9.465, 2.635, 5.645], [1.556, 5.363, 10.907], [4.958, 1.707, 6.396], [1.26, 6.576, 5.695], [10.224, 6.617, 6.26], [3.255, 1.147, 12.246], [2.562, 7.453, 17.22], [5.438, 2.34, 10.375], [9.896, 1.288, 14.155], [5.891, 5.716, 7.364], [1.317, 1.88, 8.663], [0.708, 3.971, 7.167], [6.577, 10.144, 9.538], [6.418, 4.776, 11.856], [0.189, 0.71, 8.822], [9.818, 6.382, 7.831], [8.599, 9.527, 14.108], [0.458, 9.828, 7.988], [9.933, 0.17, 5.696], [6.094, 0.858, 10.502], [9.016, 1.282, 6.413], [2.713, 5.216, 12.072], [6.062, 6.858, 6.19], [10.534, 0.211, 10.364], [9.345, 1.273, 8.033], [4.539, 5.926, 8.255], [3.847, 7.616, 10.144], [2.402, 7.455, 7.725], [9.962, 7.235, 13.916], [9.585, 5.311, 5.522], [9.117, 10.078, 10.923], [1.302, 6.906, 10.576], [4.741, 8.423, 7.776], [3.006, 10.148, 11.67], [9.758, 8.656, 13.256], [5.104, 2.772, 8.878], [5.317, 7.679, 10.987], [5.697, 9.625, 5.699], [1.774, 3.389, 8.232], [0.266, 4.835, 11.82], [5.662, 4.224, 6.764], [7.995, 5.152, 12.31], [3.788, 7.325, 8.532], [6.154, 8.658, 9.993], [4.995, 4.576, 23.711], [8.495, 9.828, 23.729], [6.744, 1.912, 22.614], [8.495, 0.796, 22.337], [3.314, 7.195, 20.442], [5.132, 2.693, 18.291], [6.746, 8.534, 24.098], [4.996, 3.323, 22.126], [8.498, 8.578, 22.144], [7.262, 10.247, 16.815], [2.562, 9.448, 15.269], [6.742, 5.723, 24.144], [6.741, 0.477, 24.15], [5.395, 5.27, 19.46], [6.684, 2.414, 20.482], [3.42, 5.916, 18.408], [4.708, 8.817, 20.115], [6.598, 6.698, 18.634], [6.729, 7.662, 20.413], [4.995, 0.796, 22.329], [8.544, 8.89, 16.346], [1.129, 3.734, 19.469], [4.994, 9.83, 23.726], [1.494, 0.797, 22.33], [1.494, 4.577, 23.717], [6.518, 4.011, 16.947], [4.997, 8.575, 22.143], [6.402, 0.888, 18.179], [8.493, 4.576, 23.715], [1.335, 5.999, 19.021], [3.244, 0.48, 24.147], [7.853, 5.294, 18.026], [1.927, 1.942, 18.455], [10.739, 3.97, 17.7], [3.246, 7.166, 22.624], [10.241, 3.284, 24.09], [9.688, 4.31, 19.881], [3.315, 1.853, 20.587], [4.785, 3.427, 20.108], [1.71, 0.678, 19.947], [10.248, 8.536, 24.1], [8.828, 9.055, 20.021], [5.381, 5.774, 17.008], [7.695, 2.588, 17.943], [8.495, 6.051, 22.331], [10.244, 1.914, 22.618], [5.756, 10.353, 19.681], [10.246, 7.167, 22.625], [3.246, 5.724, 24.144], [8.422, 8.035, 18.281], [10.538, 1.959, 20.4], [10.04, 7.351, 20.453], [3.043, 4.379, 19.82], [3.246, 3.284, 24.082], [1.49, 3.324, 22.132], [10.246, 0.479, 24.151], [3.245, 1.913, 22.613], [8.494, 3.324, 22.129], [7.215, 1.383, 14.216], [10.244, 5.724, 24.144], [1.496, 6.049, 22.33], [2.65, 7.709, 13.03], [1.495, 8.574, 22.143], [8.566, 2.557, 19.794], [1.494, 9.831, 23.725], [6.745, 7.166, 22.623], [6.743, 3.282, 24.084], [3.446, 2.273, 16.941], [4.947, 7.903, 18.324], [5.674, 4.082, 13.068], [4.996, 6.049, 22.326], [3.245, 8.536, 24.097], [8.312, 0.455, 19.419], [5.826, 6.563, 15.173], [8.446, 0.48, 12.049], [5.043, 8.45, 15.335], [4.436, 6.075, 13.951], [1.246, 7.618, 15.641], [10.738, 9.696, 19.746], [10.358, 6.257, 16.424], [1.716, 8.611, 11.532], [4.425, 0.474, 17.21], [10.245, 4.114, 14.567], [5.307, 8.387, 12.403], [7.71, 7.301, 15.587], [1.956, 5.848, 14.689], [10.499, 9.335, 16.047], [5.577, 2.39, 13.993], [7.251, 4.73, 15.307], [2.886, 9.593, 19.568], [0.223, 2.868, 13.092], [2.946, 4.333, 17.185], [1.165, 4.316, 15.979], [1.104, 0.307, 14.903], [4.097, 9.187, 13.697], [9.02, 5.692, 14.911], [1.436, 7.927, 19.959], [5.096, 2.926, 15.815], [0.649, 9.49, 13.223], [1.919, 2.14, 15.646], [9.837, 5.771, 18.408], [3.899, 9.043, 16.8]]}, "run_times": ["melt and quench of 2 cells with the learned potential PET-MAD, 64 runs (174 atoms): 2,165 to 7,647 s each on 4 vCPUs (AMD EPYC, Intel Xeon).", "r²SCAN relaxation, 128 runs (174 atoms): 92 to 1,336 s each on 16 vCPUs (AMD EPYC, Intel Xeon).", "HSE06 single point, 4 runs (174 atoms): 486 to 856 s each on 16 vCPUs (AMD EPYC, Intel Xeon)."]}